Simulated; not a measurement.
{"molecule": "Zr(NH2)2", "what": "The cross section and rate for the ionisation of diamidozirconium by electrons, with its polarisability, in the gas", "formula": "H4N2Zr", "ligands": {"NH2": "amido"}, "about": "Each species is calculated as one molecule in vacuum, in its lowest form found. Molecules are chosen to fill series, and some have never been made.", "series": ["The ions of M(NH2)2, in the gas", "The ions of Zr(NH2)X, in the gas", "The ions of ZrX2, in the gas", "The ions of ZrCp₂₋ₙ(NH2)ₙ, in the gas", "The ions of ZrF₂₋ₙ(NH2)ₙ, in the gas", "The ions of ZrClₙ(NH2)2, in the gas", "The ions of ZrCl₂₋ₙ(NH2)ₙ, in the gas", "The ions of Zr(NH2)ₙ, in the gas", "The ions of Zr(NH2)2(NMe2)ₙ, in the gas", "The ions of Zr(NH2)₂₋ₙ(NMe2)ₙ, in the gas"], "method": {"structure": "The lowest form found of the neutral, a singlet, from starts that the learned potential OrbMol-v2 proposed. It was relaxed in ωB97X-D3(BJ), in PySCF.", "cross_section": "The binary-encounter-Bethe (BEB) model of Kim and Rudd (Phys. Rev. A 50, 3954), a formula with no fitted constant, on the binding and kinetic energies of Hartree–Fock orbitals from PySCF 2.15.1. Those are in def2-TZVP. The level with the largest share (92%) of the orbital that ωB97X-D3(BJ)'s ion lacks is moved to ωB97M-V's vertical ionisation energy, as is any that lies above that, and the others keep Hartree–Fock's energies, which are often too deep. The rates depend strongly on those levels, so they're rougher than the peak. It's the total over all the ions that a collision gives, but leaves out excitation followed by autoionisation. Orbitals of like energies are listed together. Atoms beyond Ne have that basis uncontracted, and SBKJC core potentials, after Huo and Kim (Chem. Phys. Lett. 319, 576). Ionisation from those cores is left out.", "on_G₀W₀'s_levels": "The same sum, on ωB97X-D3(BJ)'s orbitals in that basis, with their binding energies from PySCF's G₀W₀ (density-fitted, by analytic continuation), and with no level moved. Each estimates a band of the photoelectron spectrum, without spin–orbit coupling, though beyond about 20 eV a real band often breaks up into satellites. Levels that DFT puts deeper than 40 eV only keep DFT's energies, and are marked so. A level's make-up is Löwdin's, in the free atoms' orbitals. Each spin has levels of its own, which only roughly stand for the ion's multiplets.", "dipole_and_polarisability": "ωB97M-V without its VV10 term, in PySCF, with all electrons in x2c-TZVPPall and diffuse functions. The polarisability is the electronic part alone, from the dipole in small static fields."}, "checks_against_measurements": ["On 1 measured peak cross section of a transition metal's compound, BEB on Hartree–Fock's levels is off by 0.30 Å² (2.0%), but that is too few to judge. BEB on G₀W₀'s levels is off by 9.7%.", "The rates, and the cross sections away from the peak, aren't checked.", "On 23 measured first photoelectron bands of transition metals' compounds (mostly closed shells), G₀W₀ is off by a mean of 0.25 eV (2.6%) and at most 0.7 eV, which passes the limit of 5% that was set beforehand. Their deeper levels aren't checked.", "On 16 measured polarisabilities (of hydrides, halides, three metallocenes and OsO4), ωB97M-V is off by a mean of 0.31 Å³ (3.6%), which passes the limit of 6% that was set beforehand, as do its trends. It had no case like this one, so this counts as unchecked."], "doubts": ["Some of these results are doubtful; see the notes after them."], "vertical_ionisation_energy_eV": {"ωB97M-V": 6.07, "PBE0-D3(BJ)": 6.08, "r²SCAN-D4": 6.1, "B2GP-PLYP-D3(BJ)": 6.09, "CCSD(T)": 6.26}, "Hartree–Fock_orbitals_[binding_eV,kinetic_eV,electrons]": [[6.3, 16.2, 1], [7.1, 27.3, 1, "moved to the ionisation energy"], [10.4, 36.8, 1], [10.8, 37.5, 2], [11.1, 37.9, 1], [13.9, 45.3, 2], [14.5, 42.2, 2], [17.2, 34.6, 4], [29.5, 50.5, 4], [39.7, 42.0, 1], [41.0, 40.5, 5], [68.1, 27.7, 2], [422.4, 601.9, 4]], "BEB_cross_section_Å²": {"8 eV": 0.99, "10 eV": 1.95, "12 eV": 2.94, "15 eV": 4.4, "20 eV": 6.58, "30 eV": 9.19, "50 eV": 11.0, "70 eV": 11.2, "100 eV": 10.6, "200 eV": 8.22, "500 eV": 4.77, "1000 eV": 2.88}, "its_peak": {"eV": 64, "Å²": 11.2}, "BEB_rate_coefficient_for_Maxwellian_electrons_m³_per_s": {"kT = 2 eV": {"value": 2.3e-15, "with_the_methods'_highest_and_lowest_ionisation_energies": [2.1e-15, 2.3e-15]}, "kT = 3 eV": {"value": 9e-15, "with_the_methods'_highest_and_lowest_ionisation_energies": [8.6e-15, 9e-15]}, "kT = 5 eV": {"value": 3.3e-14, "with_the_methods'_highest_and_lowest_ionisation_energies": [3.2e-14, 3.3e-14]}, "kT = 10 eV": {"value": 1.1e-13, "with_the_methods'_highest_and_lowest_ionisation_energies": [1.1e-13, 1.1e-13]}}, "on_G₀W₀'s_levels": {"G₀W₀_levels_[binding_eV,kinetic_eV,electrons,make-up]": [[6.0, 20.8, 1, "46% Zr 5s, 44% Zr 4d"], [6.0, 22.2, 1, "50% Zr 4d, 48% Zr 5s"], [9.6, 38.8, 2, "92% N 2p"], [10.0, 38.1, 2, "80% N 2p"], [12.5, 46.7, 2, "68% N 2p"], [13.1, 43.3, 2, "70% N 2p"], [16.1, 35.5, 4, "64% N 2p, 31% H 1s"], [25.6, 51.2, 4, "60% N 2s, 29% H 1s"], [36.4, 40.7, 6, "97% Zr 4p"], [60.2, 27.8, 2, "97% Zr 4s", "DFT's"], [391.3, 601.4, 4, "100% N 1s", "DFT's"]], "BEB_cross_section_Å²": {"8 eV": 1.15, "10 eV": 2.2, "12 eV": 3.46, "15 eV": 5.22, "20 eV": 7.7, "30 eV": 10.5, "50 eV": 12.5, "70 eV": 12.6, "100 eV": 11.9, "200 eV": 9.16, "500 eV": 5.28, "1000 eV": 3.18}, "its_peak": {"eV": 62, "Å²": 12.6}, "BEB_rate_coefficient_for_Maxwellian_electrons_m³_per_s": {"kT = 2 eV": 2.7e-15, "kT = 3 eV": 1.1e-14, "kT = 5 eV": 3.8e-14, "kT = 10 eV": 1.3e-13}, "agreement": "Its first level, at 6.00 eV, is 1% below ωB97M-V's vertical ionisation energy without its spin–orbit shift. Its peak is 13% above that on Hartree–Fock's levels, and its rate at kT = 3 eV is 18% above theirs."}, "in_ωB97M-V": {"dipole_moment_D": 0.67, "mean_polarisability_Å³": 15.6}, "atoms_in_ωB97X-D3(BJ)_Å": "Zr 0.000 0.000 0.000; N 1.688 -0.193 1.080; H 2.049 0.320 1.872; H 2.356 -0.923 0.842; N -1.439 1.370 0.327; H -2.263 1.389 -0.270; H -1.528 2.107 1.012", "notes_on_the_results": {"doubts": ["The methods disagree on the spin of Zr(NH2)2: the triplet is lower in PBE0-D3(BJ) and r²SCAN-D4, by up to 0.05 eV. The relaxed Zr(NH2)2 is taken as the singlet in every method.", "In ωB97M-V, Zr(NH2)2 is a mixture of spins (⟨S²⟩ is 0.58, against 0.00 for a pure singlet), and no energy is corrected for that.", "The lowest state of Zr(NH2)2⁺ at the neutral's structure differs from the neutral's by more than one electron's orbital, so a spectrum's first strong band may be another's."]}, "run_times": ["ωB97X-D3(BJ) relaxations of a neutral species, with its vibrations, and its single points in four functionals and with spin–orbit coupling, and its ions at that structure, its Hartree–Fock orbitals and its dipole in small fields, in PySCF (7 atoms): 627 s on 4 vCPUs (Intel Xeon).", "ωB97X-D3(BJ) single points of a neutral and its cation, with the neutral's Hartree–Fock orbitals and G0W0 levels, in PySCF (7 atoms): 89 s on 4 vCPUs (Intel Xeon)."]}